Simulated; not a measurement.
{"formula": "La2InSn", "space_group": "Imma", "property": "magnetic ground state among collinear orders", "method": {"name": "r²SCAN", "program": "dft", "known_error": "On metals with no moment on V to Ni or in an f shell in our tests, it told rightly whether a magnet has a net moment or is an antiferromagnet in 4 of 7, gave moments to 7 of 18 that have no magnetic order, and made weak magnets' moments several times too large. Its competing phases and elements may have used any of our builds. Put on one zero, their energies agreed within 0.13 meV per atom in nine of ten, but about one magnetic run in fifty ended in another state."}, "notes": ["The moments are spins alone, and a site's is that within a sphere whose radius is about 0.4 of its atom's shortest bond.", "The values with spin–orbit coupling rest on a further run, with no atom moved and the spins started along c. All the others leave it out."], "caution": "Some of these results are doubtful; see the notes after them.", "structure": {"cell": {"a": 7.11, "b": 9.16, "c": 7.417}, "sites": [["La", "8g", 0.25, 0.0296, 0.25], ["In", "4e", 0, 0.25, 0.5438], ["Sn", "4e", 0, 0.25, 0.9567]], "relaxed_in": "r²SCAN", "starting_structure": "a calculated one from the Alexandria database"}, "values": {"magnetic_order": "antiferromagnetic", "kind_of_order_is_decided_in_this_method": true, "net_moment_μB_per_formula_unit": 0.0, "site_moments_μB": {"La": [0.16, -0.16]}, "with_spin_orbit": {"sizes_of_spin_moments_μB": {"La": 0.16}}, "without_it_on_the_same_k_points": {"sizes_of_spin_moments_μB": {"La": 0.16}}, "list_of_orders": [{"order": "weak moments", "energy_meV_per_magnetic_atom": -4.1}, {"order": "no moments", "energy_meV_per_magnetic_atom": 0}]}, "ground_state": {"method": "r²SCAN", "program": "dft", "energy_above_hull_meV_per_atom": 63}, "notes_on_the_results": {"notes": ["By their coarse meshes of k-points, the list's energies can be several meV off.", "Another structure of this formula, one from Alexandria in space group Amm2, lies 54 meV per atom below the crystal.", "Spins are parallel out to 3.56 Å, and opposed in all of the La–La pairs at 3.75 Å and in all at 4.04 Å. The spins form alternating (011) layers, 2.5 to 3.2 Å apart. Only some starts reach its moments, and DFT often gives such a metal moments that the real one lacks, so this one's may not be real.", "This is the lowest state found from eight collinear starts. The list's distances and energies, per La, are from rougher runs with fewer k-points, on the structure relaxed from parallel spins. With the two compared states relaxed and with the full k-points, this state lies 8.3 meV per La below the state without moments."]}}